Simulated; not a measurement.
{"formula": "TaZn2Al5", "space_group": "C2/m", "property": "relaxed structure and formation energy", "method": {"name": "r²SCAN", "program": "dft", "known_error": "On alloys and other crystals with few anions or none in our tests, it missed measured formation enthalpies by 0.05 eV per atom and volumes by 1.5% on average. Its competing phases and elements may have used any of our builds. Put on one zero, their energies agreed within 0.13 meV per atom in nine of ten, but about one magnetic run in fifty ended in another state."}, "notes": ["A learned potential took the relaxation's first steps, and DFT finished it. No distortion of lower symmetry was looked for, except any that an order of spins or orbitals brings, so the crystal may be unstable against one.", "The values with spin–orbit coupling rest on a further run, with no atom moved. All the others leave it out.", "The hull is built from a list of measured and predicted phases of these elements, in the same method. Most of those were relaxed by a learned potential and then loosely by DFT, which in a few left the potential's cell as it was.", "In our tests the cohesive energies of 22 transition metals missed by 0.4 eV per atom on average, and a compound carries its elements' errors in proportion.", "The states at the Fermi level are averaged over about 0.1 eV.", "A label such as Al1 counts that element's sites, in the structure's order.", "The formation energy is relative to bcc Ta, hcp Zn and fcc Al.", "Our list of phases has no other structure of this formula, so none was compared."], "caution": "Some of these results are doubtful; see the notes after them.", "values": {"formation_energy_eV_per_atom": -0.088, "energy_above_hull_meV_per_atom": 97, "cohesive_energy_eV_per_atom": 3.7, "band_gap_eV": 0.0, "states_at_fermi_level_per_eV_per_atom": 0.36, "unenhanced_sommerfeld_coefficient_mJ_per_K2_per_mol_of_atoms": 0.86, "density_g_per_cm3": 5.87, "volume_Å3_per_atom": 15.8, "magnetic_order": "none", "formation_energy_with_spin_orbit_eV_per_atom": -0.085, "band_gap_with_spin_orbit_eV": 0.0, "states_at_fermi_level_with_spin_orbit_per_eV_per_atom": 0.37, "dimensions_of_bonding": 3, "is_polar": false, "nearest_neighbours_Å": {"Zn–Zn": 2.54, "Zn–Al": 2.62, "Ta–Al": 2.72}, "neighbours": {"Ta": "12 Al at 2.72 to 2.86 Å [cuboctahedron]", "Zn": "4 Zn (1 at 2.54, 2 at 2.75 and 1 at 3.04 Å) and 8 Al (6 at 2.62 to 2.90 and 2 at 3.28 Å) [distorted cuboctahedron]", "Al1": "4 Ta (2 at 2.72 and 2 at 2.77 Å) and 8 Al (4 at 2.83 and 4 at 2.87 Å) [cuboctahedron]", "Al2": "4 Zn (3 at 2.62 to 2.90 and 1 at 3.28 Å), 6 Al at 2.70 to 2.87 Å and 2 Ta at 2.84 and 2.86 Å [cuboctahedron]"}, "shortest_distances_of_other_pairs_Å": {"Ta–Ta": 3.88}, "lowest_mixture_of_other_formulas": [{"formula": "TaAl3", "space_group": "I4/mmm", "share_of_atoms": 0.5, "formation_energy_eV_per_atom": -0.369, "structure_is_from": "the Materials Project"}, {"formula": "Al", "share_of_atoms": 0.25}, {"formula": "Zn", "share_of_atoms": 0.25}], "energy_above_that_mixture_meV_per_atom": 97}, "structure": {"cell": {"a": 5.539, "b": 5.433, "c": 8.608, "beta": 102.67}, "sites": [["Ta", "2a", 0, 0, 0], ["Zn", "4i", 0.2795, 0, 0.5201], ["Al", "2b", 0, 0.5, 0], ["Al", "8j", 0.1599, 0.2512, 0.7513]], "relaxed_in": "r²SCAN", "before_relaxation": {"source": "a calculated one from the Alexandria database", "space_group": "C2/m", "cell": {"a": 5.566, "b": 5.497, "c": 8.691, "beta": 102.35}, "sites": [["Ta", "2a", 0, 0, 0], ["Zn", "4i", 0.2752, 0, 0.5185], ["Al", "2b", 0, 0.5, 0], ["Al", "8j", 0.1617, 0.2522, 0.7527]]}}, "notes_on_the_results": {"notes": ["In a separate calculation of its elastic constants at 0 K, a strain lowered the structure's energy, so it came out mechanically unstable. These values are for it undistorted.", "No lower state came from starting with parallel or opposed spins."]}, "run_times": {"relaxation_and_ground_state": ["The learned potential PET-MAD, first guess at the structure, which DFT may not use (8 atoms): 12 s on 4 vCPUs (Intel Xeon).", "r²SCAN single point, 5 runs (8 atoms): from 10 s (288 k-points, light settings) to 22 s (288 k-points, spin-polarised, light settings) on 4 vCPUs (Intel Xeon), summing to 78 s.", "r²SCAN single point, 6 runs: from 9 s to 13 s (both of those: 16 atoms, 144 k-points, spin-polarised, light settings) on 16 vCPUs (Intel Xeon), summing to 64 s.", "r²SCAN relaxation, 2 runs (8 atoms, 6 steps): 11 s (384 k-points) and 15 s (768 k-points) on 16 vCPUs (Intel Xeon).", "r²SCAN single point with band energies (8 atoms, 392 k-points, bands at 496 k-points): 12 s on 16 vCPUs (Intel Xeon).", "r²SCAN single point with density of states (8 atoms, 192 k-points, 1,536-point k-mesh for the density of states): 11 s on 16 vCPUs (Intel Xeon).", "r²SCAN+SOC single point with density of states (8 atoms, 192 k-points, 1,536-point k-mesh for the density of states): 27 s on 16 vCPUs (Intel Xeon).", "Together these used 43 vCPU-minutes."]}}